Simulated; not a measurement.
{"formula": "CsAg3Br6", "space_group": "P1", "property": "Bader charges", "method": {"name": "r²SCAN+rVV10, with Bader's analysis of the density", "program": "our DFT code", "known_error": "In our tests on over 100 crystals, our DFT code's and VASP's mean charges of an element differed by 0.01 e in the median, and by about 0.3 e at most, in perchlorates, where our DFT code's match a calculation with all the electrons."}, "notes": ["Sites are numbered by element in the order of the structure's list, and are given only where an element's atoms differ by 0.05 e or more.", "A Bader charge is not an oxidation state: in a salt it's usually smaller, and in an alloy it also counts how the atoms share the space.", "Our own script averages the atoms' charges, and gives any maximum of the density on a bond between two like atoms of a non-metal or metalloid to those atoms.", "Electrons between the atoms, as in an electride, count as an atom's unless the density has a maximum there."], "caution": "The crystal's structure or ground state is in some doubt; see the notes after the results.", "structure": {"cell": {"a": 7.185, "b": 7.249, "c": 7.643, "alpha": 93.99, "beta": 115.71, "gamma": 118.6}, "sites": [["Cs", "1a", 0, 0, 0], ["Ag", "1a", 0.102, 0.5762, 0.6421], ["Ag", "1a", 0.4572, 0.2403, 0.6997], ["Ag", "1a", 0.5011, 0.7474, 0.2471], ["Br", "1a", 0.0212, 0.17, 0.4887], ["Br", "1a", 0.3243, 0.8537, 0.4573], ["Br", "1a", 0.4663, 0.971, -0.0032], ["Br", "1a", 0.5364, 0.5142, 0.004], ["Br", "1a", 0.6379, 0.5486, 0.4862], ["Br", "1a", 0.9339, 0.4316, 0.9065]], "relaxed_in": "r²SCAN+rVV10", "starting_structure": "a calculated one from the Alexandria database"}, "values": {"mean_charges_e": {"Cs": 0.85, "Ag": 0.61, "Br": -0.44}, "charges_of_unlike_sites_e": {"Ag1": 0.57, "Ag2": 0.62, "Ag3": 0.63, "Br1": -0.46, "Br2": -0.46, "Br3": -0.47, "Br4": -0.38, "Br5": -0.45, "Br6": -0.44}, "mean_basin_volumes_Å3": {"Cs": 36.3, "Ag": 19.7, "Br": 33.2}}, "ground_state": {"method": "r²SCAN+rVV10", "program": "our DFT code", "energy_above_hull_meV_per_atom": 57, "magnetic_order": "none"}, "notes_on_the_results": {"notes": ["The remaining notes are on the crystal's structure and ground state.", "The ground state's bands, in r²SCAN+rVV10, touch or overlap only slightly, and that functional can close a real gap."]}, "run_times": {"this_property": ["Our DFT code, r²SCAN+rVV10 single point with Bader charges (10 atoms, 7×7×7 k-mesh): 62 s on 16 vCPUs (Intel Xeon)."]}}